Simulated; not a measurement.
{"material": "amorphous Al₂Hf₂O₇ on monolayer WSe₂", "family": "amorphous insulators on monolayer channels", "design": {"channel": "WSe2", "host": "Hf", "guest": "Al", "share": 0.5, "nitrogen": 0}, "what": "one periodic stack of amorphous Al₂Hf₂O₇ and monolayer WSe₂, with two interfaces", "formula": "Al24Hf24W12H8O88Se24", "method": "A stack is periodic, with one perfect trigonal prismatic sheet of 12 formula units between the two faces of a film of the insulator. The film was melted and quenched alone by the learned potential PET-MAD, with every mass set to 25 u, and four hydrogens on each face, which extra anions balance (two H₂O in an oxide). Restraints kept it within 21 Å, the anions apart, and each hydrogen on an anion near its face. That potential, with D3's dispersion, laid the sheet on the film and set the stack's height. Then r²SCAN+rVV10 relaxed its atoms for up to about eight steps at Γ, and r²SCAN at one other k-point lined up the sheet and the film's middle by the potentials at their atoms. The insulator's edges are medians over 6 cells of the glass alone, which PET-MAD quenched and r²SCAN relaxed. They are from PBE0 with 1/ε∞ of exact exchange, in one snapshot of PET-MAD's zero-point and 300 K vibrations. The sheet is cut from the 2H crystal, as r²SCAN+rVV10 relaxes that. Its edges are the free sheet's in HSE06, each moved as spin–orbit coupling moves r²SCAN's. The code is our DFT code, but for the crystal, the spin–orbit shifts and the glass's ε∞, which are VASP's.", "check_against_measurements": {"summary": "This method failed its check, against 20 barriers for holes by photoemission on MoS₂ and WS₂ of one or more layers. A change of insulator was 1.31 eV off (root mean square), where 0.5 was allowed and predicting no change gives 1.28. The values were 1.0 eV off, and the worst, one each of TiO₂ and ZnO, 2.5 eV. Three changes of channel on silica were 0.95 eV off, against 0.57. Six conduction edges by internal photoemission were from 0.4 eV too low to 1.4 eV too high. These figures are from before hydrogen was tethered to the anions in the melt. The channel's gap, which the barrier for electrons subtracts, is unchecked, as are the density, the permittivity and the bonds.", "properties": {}}, "caveats": ["The barriers rest on the dipoles of the film's faces, which the potential and the assumed amount of hydrogen set, and the standard errors leave that out. The potential feels no long-range field, and nothing keeps a film unpolarised. So a stack's barriers are for the film's middle, between faces whose own can differ by 2 eV. An insulator that is grown on a sheet may meet it quite differently, and its screening of the sheet's gap isn't included.", "A stack has a gap if r²SCAN gives it over 0.3 eV at its one k-point. The others are averaged in, and the mean is unsound if they are the majority.", "By our own rule, a cell is partly crystallised if its cations' strongest Bragg peak is over half a perfect crystal's. Glassy ones have 0.15 to 0.4 of it, and some lie between.", "The hybrid's gaps of these glasses can miss those of real films by about 2 eV either way. Silica's is 9.9 eV against a measured 8.9 (Afanas'ev and Stesmans, 2000).", "The quick quench leaves defects in some films, such as molecules of water, or silicon with under four anions."], "this_stack": {"electron_barrier_ev": 1.656, "hole_barrier_ev": 3.223, "r2scan_gap_at_one_k_point_ev": 2.254}, "mean_of_all_stacks": {"electron_barrier_ev": 1.553, "hole_barrier_ev": 3.326, "percent_with_a_gap": 100.0}, "partly_crystallised": false, "strongest_bragg_peak_of_the_cations": 0.255, "closest_pair_across_without_hydrogen": {"atoms": "Se–O", "angstrom": 2.9}, "hydrogens_on_no_anion": 0, "quench_ps": 14.7, "structure_from_learned_potential": {"lattice_angstrom": [[11.424, 0.0, 0.0], [-5.712, 9.894, 0.0], [0.0, 0.0, 24.194]], "sites_fractional": [["W", 0.1391, 0.6334, 0.0645], ["Se", 0.8056, 0.2993, 0.9953], ["Se", 0.8055, 0.2984, 0.132], ["W", 0.3053, 0.9662, 0.0647], ["Se", 0.9727, 0.6326, 0.9953], ["Se", 0.9715, 0.6323, 0.133], ["W", 0.1379, 0.1321, 0.0653], ["Se", 0.8054, 0.7989, 0.995], ["Se", 0.8039, 0.7974, 0.1316], ["W", 0.3047, 0.4672, 0.0656], ["Se", 0.9728, 0.1327, 0.9954], ["Se", 0.9707, 0.1323, 0.1326], ["W", 0.4707, 0.7988, 0.0646], ["Se", 0.1397, 0.4669, 0.9956], ["Se", 0.1368, 0.4659, 0.1336], ["W", 0.4715, 0.2995, 0.0649], ["Se", 0.1395, 0.9671, 0.9958], ["Se", 0.1378, 0.9649, 0.1335], ["W", 0.6373, 0.6319, 0.0637], ["Se", 0.303, 0.2999, 0.9981], ["Se", 0.305, 0.2995, 0.1341], ["W", 0.8056, 0.9654, 0.0638], ["Se", 0.4699, 0.632, 0.9961], ["Se", 0.473, 0.634, 0.1337], ["W", 0.6382, 0.1323, 0.0638], ["Se", 0.305, 0.8, 0.9956], ["Se", 0.3053, 0.7998, 0.1336], ["W", 0.8056, 0.4662, 0.0641], ["Se", 0.4711, 0.1333, 0.9957], ["Se", 0.473, 0.1331, 0.1332], ["W", 0.9724, 0.7991, 0.0641], ["Se", 0.6379, 0.4651, 0.9956], ["Se", 0.6392, 0.4665, 0.1329], ["W", 0.9726, 0.2996, 0.0639], ["Se", 0.6378, 0.9648, 0.9955], ["Se", 0.6395, 0.9659, 0.1321], ["O", 0.9856, 0.0361, 0.7941], ["O", 0.0441, 0.3451, 0.8446], ["O", 0.0361, 0.6509, 0.8202], ["O", 0.3084, 0.2997, 0.6324], ["O", 0.6691, 0.9078, 0.5448], ["Al", 0.884, 0.851, 0.6661], ["O", 0.6046, 0.4038, 0.6466], ["O", 0.9898, 0.9103, 0.3267], ["O", 0.8443, 0.8602, 0.5973], ["O", 0.7523, 0.1864, 0.3462], ["Hf", 0.627, 0.9549, 0.3428], ["Al", 0.9045, 0.3277, 0.5914], ["Al", 0.8895, 0.2873, 0.4847], ["Hf", 0.3064, 0.854, 0.5413], ["Al", 0.6549, 0.3488, 0.7883], ["Hf", 0.1316, 0.9915, 0.7554], ["O", 0.5116, 0.6006, 0.8658], ["Al", 0.7582, 0.712, 0.5544], ["O", 0.8912, 0.9339, 0.2353], ["Hf", 0.4148, 0.6744, 0.8225], ["O", 0.4465, 0.7863, 0.3519], ["O", 0.229, 0.2158, 0.7933], ["Hf", 0.0489, 0.2371, 0.7838], ["O", 0.5119, 0.0262, 0.3826], ["O", 0.8311, 0.374, 0.8079], ["O", 0.0435, 0.9168, 0.4269], ["Hf", 0.9233, 0.0327, 0.5497], ["Al", 0.463, 0.2036, 0.5373], ["Al", 0.7813, 0.5343, 0.6485], ["O", 0.6713, 0.2767, 0.7241], ["Hf", 0.7205, 0.4274, 0.5073], ["Hf", 0.8745, 0.3613, 0.7138], ["Hf", 0.0573, 0.6025, 0.4755], ["O", 0.2409, 0.1324, 0.4399], ["O", 0.6334, 0.5397, 0.4748], ["O", 0.6476, 0.7208, 0.77], ["O", 0.8182, 0.8014, 0.4904], ["O", 0.6519, 0.0526, 0.2621], ["O", 0.331, 0.0406, 0.5172], ["Hf", 0.2431, 0.8063, 0.8103], ["Al", 0.613, 0.6792, 0.6984], ["O", 0.242, 0.6229, 0.6645], ["Hf", 0.8005, 0.7885, 0.2928], ["Al", 0.8337, 0.8774, 0.7819], ["O", 0.7861, 0.3601, 0.2532], ["O", 0.731, 0.1081, 0.8683], ["O", 0.5943, 0.8105, 0.6651], ["O", 0.9651, 0.0922, 0.4692], ["O", 0.4824, 0.3726, 0.5476], ["Al", 0.0574, 0.5005, 0.8255], ["Al", 0.3983, 0.2714, 0.4234], ["O", 0.1684, 0.343, 0.7157], ["O", 0.8218, 0.9871, 0.3329], ["Hf", 0.7072, 0.0203, 0.6996], ["O", 0.1938, 0.1275, 0.2783], ["O", 0.8241, 0.9305, 0.7113], ["O", 0.9469, 0.2261, 0.2593], ["O", 0.8538, 0.4242, 0.6352], ["Al", 0.5602, 0.7823, 0.5926], ["O", 0.4152, 0.15, 0.61], ["O", 0.4365, 0.8807, 0.4781], ["Hf", 0.3371, 0.8265, 0.3993], ["O", 0.4751, 0.5208, 0.6812], ["O", 0.4891, 0.6827, 0.4803], ["O", 0.7918, 0.5795, 0.5718], ["O", 0.2474, 0.8907, 0.6187], ["Al", 0.4826, 0.4488, 0.6143], ["Hf", 0.4347, 0.5024, 0.5015], ["O", 0.0921, 0.9992, 0.5463], ["O", 0.0581, 0.9371, 0.6737], ["Hf", 0.1734, 0.0227, 0.3605], ["O", 0.2419, 0.901, 0.358], ["Al", 0.1598, 0.9761, 0.4845], ["O", 0.786, 0.8024, 0.8521], ["O", 0.4047, 0.7837, 0.5942], ["O", 0.0837, 0.4001, 0.6045], ["O", 0.6938, 0.935, 0.4233], ["O", 0.4918, 0.3424, 0.775], ["Al", 0.656, 0.6339, 0.8307], ["Al", 0.1834, 0.3196, 0.5899], ["O", 0.0689, 0.1488, 0.3688], ["O", 0.7613, 0.6773, 0.6733], ["O", 0.731, 0.5361, 0.8131], ["O", 0.3496, 0.5215, 0.7706], ["O", 0.9105, 0.429, 0.5276], ["O", 0.5254, 0.2673, 0.4623], ["O", 0.4272, 0.3209, 0.8931], ["O", 0.1473, 0.808, 0.4893], ["O", 0.6201, 0.7888, 0.2868], ["O", 0.2407, 0.988, 0.8264], ["O", 0.9383, 0.8025, 0.7667], ["O", 0.3538, 0.3969, 0.4278], ["O", 0.0588, 0.1463, 0.6087], ["Hf", 0.887, 0.9476, 0.4066], ["Hf", 0.2075, 0.0705, 0.6211], ["Al", 0.7417, 0.459, 0.2884], ["O", 0.2102, 0.3069, 0.5177], ["O", 0.2189, 0.8666, 0.7347], ["O", 0.1813, 0.6404, 0.5421], ["O", 0.3358, 0.7356, 0.7539], ["Al", 0.5833, 0.8593, 0.4796], ["Hf", 0.6282, 0.2248, 0.3896], ["O", 0.2304, 0.6229, 0.8491], ["Al", 0.2291, 0.5321, 0.7254], ["Al", 0.583, 0.038, 0.8296], ["O", 0.2773, 0.1319, 0.7058], ["O", 0.8795, 0.1931, 0.544], ["Hf", 0.1359, 0.2664, 0.4411], ["Al", 0.2307, 0.5714, 0.5954], ["O", 0.3997, 0.2013, 0.358], ["O", 0.5857, 0.6373, 0.5788], ["Hf", 0.9922, 0.0923, 0.2835], ["O", 0.5494, 0.1789, 0.8247], ["Hf", 0.3423, 0.3371, 0.7208], ["O", 0.8801, 0.1918, 0.7416], ["O", 0.5233, 0.0128, 0.6717], ["O", 0.4318, 0.8802, 0.8455], ["Al", 0.8969, 0.6345, 0.7799], ["Hf", 0.6006, 0.2188, 0.6424], ["Al", 0.7976, 0.2226, 0.2752], ["O", 0.0648, 0.4793, 0.7518], ["O", 0.7825, 0.1928, 0.647], ["O", 0.6306, 0.9798, 0.7717], ["O", 0.8638, 0.5422, 0.7187], ["Al", 0.7797, 0.6684, 0.4414], ["O", 0.3357, 0.5029, 0.5787], ["O", 0.6376, 0.2558, 0.5583], ["O", 0.1804, 0.6432, 0.4158], ["O", 0.0384, 0.3687, 0.4471], ["O", 0.6555, 0.3877, 0.3482], ["O", 0.7733, 0.743, 0.38], ["O", 0.7522, 0.2859, 0.4536], ["O", 0.8714, 0.5815, 0.4547], ["Hf", 0.3412, 0.8367, 0.6756], ["Hf", 0.3799, 0.1983, 0.832], ["O", 0.7731, 0.6141, 0.2676], ["H", 0.2136, 0.0906, 0.246], ["H", 0.6408, 0.0015, 0.2288], ["H", 0.4345, 0.2597, 0.3263], ["H", 0.5315, 0.7142, 0.2952], ["H", 0.4429, 0.413, 0.8909], ["H", 0.8095, 0.8404, 0.8887], ["H", 0.8175, 0.2921, 0.827], ["H", 0.7371, 0.143, 0.905]]}, "structure_after_r2scan": {"lattice_angstrom": [[11.424, 0.0, 0.0], [-5.712, 9.894, 0.0], [0.0, 0.0, 24.194]], "sites_fractional": [["W", 0.0611, 0.5907, 0.0625], ["Se", 0.7282, 0.2592, 0.9938], ["Se", 0.7271, 0.2551, 0.1312], ["W", 0.2281, 0.9242, 0.0617], ["Se", 0.8941, 0.5907, 0.9938], ["Se", 0.8961, 0.5913, 0.1326], ["W", 0.0601, 0.09, 0.0632], ["Se", 0.7277, 0.7565, 0.9942], ["Se", 0.7282, 0.7581, 0.1321], ["W", 0.2268, 0.4242, 0.0631], ["Se", 0.8953, 0.0905, 0.9933], ["Se", 0.8935, 0.0911, 0.1315], ["W", 0.3941, 0.7568, 0.0621], ["Se", 0.0617, 0.4246, 0.9933], ["Se", 0.0599, 0.4239, 0.132], ["W", 0.3947, 0.258, 0.0629], ["Se", 0.0599, 0.9239, 0.9935], ["Se", 0.0628, 0.9238, 0.1317], ["W", 0.561, 0.591, 0.0635], ["Se", 0.2264, 0.257, 0.9946], ["Se", 0.2271, 0.2572, 0.1322], ["W", 0.7284, 0.9243, 0.0624], ["Se", 0.394, 0.5893, 0.9938], ["Se", 0.3937, 0.5912, 0.1321], ["W", 0.5606, 0.0903, 0.0617], ["Se", 0.2277, 0.757, 0.9928], ["Se", 0.2281, 0.758, 0.1311], ["W", 0.7293, 0.4251, 0.0638], ["Se", 0.3945, 0.0926, 0.9927], ["Se", 0.3944, 0.0901, 0.1311], ["W", 0.8949, 0.7571, 0.0633], ["Se", 0.5638, 0.426, 0.9954], ["Se", 0.5615, 0.4242, 0.1327], ["W", 0.895, 0.2575, 0.0622], ["Se", 0.5614, 0.9233, 0.993], ["Se", 0.5607, 0.9238, 0.1308], ["O", 0.0011, 0.0435, 0.7964], ["O", 0.065, 0.3579, 0.8442], ["O", 0.0539, 0.6599, 0.8193], ["O", 0.3272, 0.308, 0.632], ["O", 0.6868, 0.9171, 0.5454], ["Al", 0.9005, 0.8608, 0.6673], ["O", 0.6211, 0.4131, 0.6473], ["O", 0.0099, 0.9217, 0.327], ["O", 0.8634, 0.871, 0.5982], ["O", 0.7735, 0.1966, 0.3457], ["Hf", 0.6482, 0.9659, 0.343], ["Al", 0.9259, 0.3387, 0.5929], ["Al", 0.9112, 0.2993, 0.4859], ["Hf", 0.3254, 0.8645, 0.5421], ["Al", 0.6699, 0.3563, 0.7897], ["Hf", 0.149, 0.0005, 0.7553], ["O", 0.5242, 0.6075, 0.8651], ["Al", 0.7773, 0.7228, 0.5553], ["O", 0.9097, 0.9409, 0.2348], ["Hf", 0.437, 0.6905, 0.8205], ["O", 0.4656, 0.7978, 0.3519], ["O", 0.2443, 0.2204, 0.7911], ["Hf", 0.0643, 0.2432, 0.7854], ["O", 0.5339, 0.0376, 0.3842], ["O", 0.8466, 0.3821, 0.8075], ["O", 0.064, 0.9284, 0.4272], ["Hf", 0.9434, 0.0419, 0.5493], ["Al", 0.4841, 0.215, 0.5372], ["Al", 0.7979, 0.5442, 0.6497], ["O", 0.6857, 0.2841, 0.7251], ["Hf", 0.7423, 0.4397, 0.5082], ["Hf", 0.889, 0.3688, 0.715], ["Hf", 0.0792, 0.6122, 0.476], ["O", 0.2622, 0.1432, 0.4396], ["O", 0.6565, 0.5535, 0.4762], ["O", 0.6627, 0.7299, 0.7713], ["O", 0.8399, 0.8136, 0.4918], ["O", 0.6732, 0.0622, 0.2618], ["O", 0.3521, 0.0518, 0.5168], ["Hf", 0.2651, 0.8206, 0.8112], ["Al", 0.6285, 0.6879, 0.6996], ["O", 0.264, 0.6338, 0.6671], ["Hf", 0.821, 0.7978, 0.293], ["Al", 0.8506, 0.8856, 0.7832], ["O", 0.8097, 0.3704, 0.2528], ["O", 0.7553, 0.1268, 0.8676], ["O", 0.6109, 0.8194, 0.6662], ["O", 0.9857, 0.1052, 0.4691], ["O", 0.5024, 0.3836, 0.5479], ["Al", 0.0797, 0.5137, 0.8247], ["Al", 0.4196, 0.2818, 0.4231], ["O", 0.1835, 0.3434, 0.7154], ["O", 0.8436, 0.999, 0.3327], ["Hf", 0.7237, 0.0302, 0.7025], ["O", 0.2161, 0.1379, 0.2792], ["O", 0.84, 0.939, 0.713], ["O", 0.9667, 0.2326, 0.2577], ["O", 0.8653, 0.4291, 0.6359], ["Al", 0.5792, 0.7929, 0.5936], ["O", 0.4361, 0.16, 0.6095], ["O", 0.4564, 0.8901, 0.4792], ["Hf", 0.359, 0.8391, 0.4], ["O", 0.4919, 0.5284, 0.6821], ["O", 0.5079, 0.6923, 0.4805], ["O", 0.8109, 0.5907, 0.5735], ["O", 0.2658, 0.9026, 0.6189], ["Al", 0.5007, 0.4599, 0.6145], ["Hf", 0.4549, 0.5123, 0.5015], ["O", 0.1121, 0.0092, 0.5456], ["O", 0.0747, 0.9494, 0.6738], ["Hf", 0.1944, 0.034, 0.3602], ["O", 0.2632, 0.9128, 0.3584], ["Al", 0.1812, 0.9869, 0.484], ["O", 0.8015, 0.8097, 0.8529], ["O", 0.4204, 0.7888, 0.5948], ["O", 0.106, 0.4137, 0.6065], ["O", 0.7138, 0.9448, 0.4235], ["O", 0.5067, 0.3502, 0.7767], ["Al", 0.6706, 0.6408, 0.8319], ["Al", 0.2026, 0.3298, 0.5898], ["O", 0.0899, 0.16, 0.3688], ["O", 0.7771, 0.6869, 0.6744], ["O", 0.7472, 0.5447, 0.8129], ["O", 0.3637, 0.5379, 0.7684], ["O", 0.9311, 0.4399, 0.5293], ["O", 0.547, 0.28, 0.4625], ["O", 0.4102, 0.3249, 0.8938], ["O", 0.1681, 0.8188, 0.4897], ["O", 0.6407, 0.7991, 0.2896], ["O", 0.2577, 0.9991, 0.8263], ["O", 0.9552, 0.8119, 0.7664], ["O", 0.3752, 0.4071, 0.4279], ["O", 0.0782, 0.1567, 0.6079], ["Hf", 0.9087, 0.9603, 0.4061], ["Hf", 0.2266, 0.0774, 0.6208], ["Al", 0.7675, 0.4702, 0.2883], ["O", 0.2305, 0.3196, 0.5174], ["O", 0.2313, 0.8745, 0.7348], ["O", 0.2012, 0.6507, 0.5429], ["O", 0.3756, 0.7751, 0.7554], ["Al", 0.6032, 0.8689, 0.4799], ["Hf", 0.6514, 0.2363, 0.3897], ["O", 0.2515, 0.6376, 0.8463], ["Al", 0.2372, 0.5227, 0.7219], ["Al", 0.601, 0.0516, 0.8331], ["O", 0.2983, 0.1383, 0.7049], ["O", 0.9013, 0.2048, 0.5452], ["Hf", 0.1565, 0.278, 0.4405], ["Al", 0.2567, 0.5874, 0.5966], ["O", 0.4228, 0.2125, 0.3578], ["O", 0.6051, 0.6481, 0.5797], ["Hf", 0.0127, 0.1004, 0.2823], ["O", 0.5663, 0.1927, 0.8286], ["Hf", 0.3609, 0.3408, 0.7201], ["O", 0.8972, 0.2007, 0.7433], ["O", 0.5416, 0.0226, 0.6722], ["O", 0.4503, 0.8963, 0.8499], ["Al", 0.9146, 0.644, 0.78], ["Hf", 0.6209, 0.2294, 0.6423], ["Al", 0.8193, 0.2319, 0.2745], ["O", 0.0819, 0.4871, 0.751], ["O", 0.8029, 0.2019, 0.6486], ["O", 0.6486, 0.9928, 0.7747], ["O", 0.8815, 0.5515, 0.7188], ["Al", 0.8027, 0.6815, 0.4423], ["O", 0.3564, 0.5122, 0.5798], ["O", 0.6581, 0.2671, 0.5581], ["O", 0.2019, 0.6554, 0.4161], ["O", 0.061, 0.3827, 0.4486], ["O", 0.6816, 0.3997, 0.3483], ["O", 0.7958, 0.7553, 0.381], ["O", 0.7755, 0.2989, 0.4537], ["O", 0.8939, 0.5943, 0.4561], ["Hf", 0.359, 0.8477, 0.6781], ["Hf", 0.3925, 0.2074, 0.8341], ["O", 0.7949, 0.624, 0.2684], ["H", 0.2475, 0.112, 0.247], ["H", 0.6585, 0.0087, 0.229], ["H", 0.4549, 0.2702, 0.3258], ["H", 0.5507, 0.7258, 0.2974], ["H", 0.4353, 0.4199, 0.8903], ["H", 0.8523, 0.8447, 0.8864], ["H", 0.8341, 0.3007, 0.8271], ["H", 0.7696, 0.1682, 0.9033]]}, "definitions": "The barrier for holes is the channel's valence edge less the insulator's, and that for electrons is the insulator's conduction edge less the channel's. By our own rule, the glass's valence edge passes over one filled level for every 20 anions, which in oxides usually puts it 0.2 to 0.7 eV under the highest, and with nitrogen can put it further. Its conduction edge passes over up to as many empty levels that are spread over fewer than ten atoms.", "run_times": ["r²SCAN and HSE06 on the channel in our DFT code, 2 runs (3 to 12 atoms): 24 to 45 s each on 16 vCPUs (AMD EPYC, Intel Xeon).", "melt, quench and vibrations of the glass with PET-MAD, 6 runs (110 atoms): 1,183 to 3,055 s each on 4 vCPUs (AMD EPYC, Intel Xeon).", "r²SCAN relaxation of the glass in our DFT code, 6 runs (110 atoms): 103 to 421 s each on 16 vCPUs (AMD EPYC, Intel Xeon).", "levels of the glass in our DFT code, once with HSE06 and twice with dielectric-dependent PBE0, 6 runs (110 atoms): 289 to 497 s each on 16 vCPUs (AMD EPYC).", "melt and quench of the film with PET-MAD, 16 runs (144 atoms): 2,312 to 3,103 s each on 4 vCPUs (AMD EPYC).", "relaxation of the sheet on the film with PET-MAD and D3, 16 runs (180 atoms): 333 to 708 s each on 4 vCPUs (AMD EPYC, Intel Xeon).", "r²SCAN+rVV10 relaxation of the stack in our DFT code, 16 runs (180 atoms): 97 to 566 s each on 16 vCPUs (AMD EPYC, Intel Xeon)."]}